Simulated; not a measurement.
{"formula": "RhPSe", "space_group": "Pbca", "property": "Bader charges", "method": {"name": "r²SCAN, with Bader's analysis of the density", "program": "our DFT code", "known_error": "In our tests on over 100 crystals, our DFT code's and VASP's mean charges of an element differed by 0.01 e in the median, and by about 0.3 e at most, in perchlorates, where our DFT code's match a calculation with all the electrons."}, "notes": ["A Bader charge is not an oxidation state: in a salt it's usually smaller, and in an alloy it also counts how the atoms share the space.", "Our own script averages the atoms' charges, and gives any maximum of the density on a bond between two like atoms of a non-metal or metalloid to those atoms."], "values": {"mean_charges_e": {"Rh": 0.12, "P": 0.17, "Se": -0.3}, "mean_basin_volumes_Å3": {"Rh": 15.5, "P": 15.2, "Se": 19.8}}, "structure": {"cell": {"a": 5.832, "b": 5.898, "c": 11.746}, "sites": [["Rh", "8c", 0.0169, 0.1825, 0.1183], ["P", "8c", 0.1191, 0.6839, 0.5667], ["Se", "8c", 0.1152, 0.0812, 0.3255]], "relaxed_in": "r²SCAN", "starting_structure": "a guess, made by putting other elements into another crystal's structure, and relaxing or resizing it with learned potentials"}, "ground_state": {"method": "r²SCAN", "program": "our DFT code", "energy_above_hull_meV_per_atom": 5, "magnetic_order": "none"}, "notes_on_the_results": {"notes": ["The remaining notes are on the crystal's structure and ground state.", "The crystal lies 5 meV per atom above another structure of this formula, one from Alexandria in space group Pca2_1.", "At its size, the gap in r²SCAN is typically 20 to 40% too narrow, by our tests, and can be under half the real one."]}, "run_times": {"this_property": ["Our DFT code, r²SCAN single point with Bader charges (24 atoms, 100 k-points): 29 s on 16 vCPUs (Intel Xeon)."]}}